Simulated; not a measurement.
{"formula": "Sc3TiNi8", "space_group": "R3m", "property": "relaxed structure and formation energy", "method": {"name": "r²SCAN", "program": "dft", "known_error": "On alloys and other crystals with few anions or none in our tests, it missed measured formation enthalpies by 0.05 eV per atom and volumes by 1.5% on average. Its competing phases and elements may have used any of our builds. Put on one zero, their energies agreed within 0.13 meV per atom in nine of ten, but about one magnetic run in fifty ended in another state."}, "notes": ["A learned potential took the relaxation's first steps, and DFT finished it. No distortion of lower symmetry was looked for, except any that an order of spins or orbitals brings, so the crystal may be unstable against one.", "The hull is built from a list of measured and predicted phases of these elements, in the same method. Most of those were relaxed by a learned potential and then loosely by DFT, which in a few left the potential's cell as it was.", "In our tests the cohesive energies of 22 transition metals missed by 0.4 eV per atom on average, and a compound carries its elements' errors in proportion.", "The states at the Fermi level are averaged over about 0.1 eV.", "A label such as Sc1 counts that element's sites, in the structure's order.", "The formation energy is relative to hcp Sc (ferromagnetic in r²SCAN, unlike the real metal; the moments lower that metal by about 40 meV per Sc atom), ω-Ti (lower in r²SCAN than its usual form) and ferromagnetic fcc Ni.", "Our list of phases has no other structure of this formula, so none was compared."], "structure": {"cell": {"a": 4.805, "c": 23.573}, "sites": [["Sc", "3a", 0, 0, 0], ["Sc", "3a", 0, 0, 0.1265], ["Sc", "3a", 0, 0, 0.5035], ["Ti", "3a", 0, 0, 0.6267], ["Ni", "3a", 0, 0, 0.3141], ["Ni", "3a", 0, 0, 0.8139], ["Ni", "9b", 0.1661, 0.8339, 0.8988], ["Ni", "9b", 0.1675, 0.8325, 0.396]], "relaxed_in": "r²SCAN", "before_relaxation": {"source": "a calculated one from the Alexandria database", "space_group": "R3m", "cell": {"a": 4.848, "c": 23.823}, "sites": [["Sc", "3a", 0, 0, 0], ["Sc", "3a", 0, 0, 0.1264], ["Sc", "3a", 0, 0, 0.5037], ["Ti", "3a", 0, 0, 0.6268], ["Ni", "3a", 0, 0, 0.3142], ["Ni", "3a", 0, 0, 0.814], ["Ni", "9b", 0.1661, 0.8339, 0.8988], ["Ni", "9b", 0.1674, 0.8326, 0.3962]]}}, "values": {"formation_energy_eV_per_atom": -0.441, "energy_above_hull_meV_per_atom": 39, "cohesive_energy_eV_per_atom": 4.94, "band_gap_eV": 0.0, "states_at_fermi_level_per_eV_per_atom": 0.82, "unenhanced_sommerfeld_coefficient_mJ_per_K2_per_mol_of_atoms": 1.93, "density_g_per_cm3": 6.89, "volume_Å3_per_atom": 13.09, "magnetic_order": "none", "dimensions_of_bonding": 3, "is_polar": true, "nearest_neighbours_Å": {"Ni–Ni": 2.38, "Sc–Ni": 2.76, "Ti–Ni": 2.79}, "neighbours": {"Sc1": "12 Ni (3 at 2.76, 3 at 2.81 and 6 at 2.82 Å), 3 Ti at 2.93 Å and 1 Sc at 2.98 Å", "Sc2": "12 Ni (3 at 2.82, 6 at 2.83 and 3 at 2.85 Å) and 4 Sc (3 at 2.96 and 1 at 2.98 Å)", "Sc3": "12 Ni (6 at 2.81, 3 at 2.83 and 3 at 2.89 Å), 1 Ti at 2.90 Å and 3 Sc at 2.96 Å", "Ti": "12 Ni (3 at 2.79, 6 at 2.80 and 3 at 2.82 Å) and 4 Sc (1 at 2.90 and 3 at 2.93 Å)", "Ni1": "6 Ni at 2.38 Å, 3 Sc at 2.81 Å and 3 Ti at 2.82 Å [icosahedron]", "Ni2": "6 Ni (3 at 2.42 and 3 at 2.43 Å) and 6 Sc (3 at 2.82 and 3 at 2.83 Å) [icosahedron]", "Ni3": "6 Ni at 2.38 to 2.43 Å, 4 Sc (1 at 2.76, 2 at 2.81 and 1 at 2.85 Å) and 2 Ti at 2.80 Å [icosahedron]", "Ni4": "6 Ni (1 at 2.38, 2 at 2.39 and 3 at 2.42 Å), 1 Ti at 2.79 Å and 5 Sc (2 at 2.82, 2 at 2.83 and 1 at 2.89 Å) [icosahedron]"}, "lowest_mixture_of_other_formulas": [{"formula": "ScNi2", "space_group": "Fd-3m", "share_of_atoms": 0.662, "formation_energy_eV_per_atom": -0.488, "structure_is_from": "the Materials Project"}, {"formula": "TiNi3", "space_group": "P6_3/mmc", "share_of_atoms": 0.196, "formation_energy_eV_per_atom": -0.465, "structure_is_from": "the Materials Project"}, {"formula": "Sc6Ti7Ni16", "space_group": "Fm-3m", "share_of_atoms": 0.142, "formation_energy_eV_per_atom": -0.462, "structure_is_by_analogy": true}], "energy_above_that_mixture_meV_per_atom": 39}, "notes_on_the_results": {"notes": ["The relaxed crystal is itself among the listed phases, one from Alexandria.", "No lower state came from starting with parallel or opposed spins."]}, "run_times": {"relaxation_and_ground_state": ["The learned potential PET-OMat, first guess at the structure, which DFT may not use (12 atoms): 9 s on 4 vCPUs (AMD EPYC).", "r²SCAN single point, 15 runs (12 atoms): from 11 s (256 k-points, light settings) to 49 s (242 k-points, spin-polarised, light settings) on 4 vCPUs (AMD EPYC), summing to 8.6 min.", "r²SCAN single point, 4 runs (spin-polarised, light settings): from 18 s (12 atoms, 242 k-points) to 51 s (24 atoms, 128 k-points) on 16 vCPUs (AMD EPYC), summing to 2.1 min.", "r²SCAN relaxation (12 atoms, 256 k-points, 4 steps): 9 s on 16 vCPUs (AMD EPYC).", "r²SCAN single point with band energies (12 atoms, 256 k-points, bands at 154 k-points): 16 s on 16 vCPUs (AMD EPYC).", "Together these used 75 vCPU-minutes."]}}